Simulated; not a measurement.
{"formula": "BeO", "space_group": "P6_3mc", "property": "the electronic and static permittivities, Born charges and optical vibrations at Γ", "method": {"name": "the dielectric response, starting from the crystal as relaxed in r²SCAN+D3", "program": "our DFT code", "run_in": "r²SCAN+D3", "as_run": ["Our DFT code calculated the response to a field and the vibrations at Γ by perturbation theory in r²SCAN+D3, for the relaxed crystal."], "by_quantity": ["birefringence: r²SCAN+D3, of the electrons alone, at long wavelengths; in size", "refractive index: r²SCAN+D3, of the electrons alone, at long wavelengths"], "in_general": "Perturbation theory gives the electronic permittivity and, except in most magnets, the Born charges. Where it can't take the ground state's functional, another stands in. Harmonic vibrations give the ions' part. Against measurements, r²SCAN's electronic permittivity was typically 5% off (HSE06's 2%), at worst 31% high or 66% low, and the top frequency 3%. Across 120 crystals, r²SCAN's static permittivity was typically 4% off below 20, and 21% above. Our DFT code gives the electrons' response and force constants. A repeat uses VASP. Our own scripts take slopes where runs give only forces or Berry phases, impose symmetry and sum rules, find the modes, and apply Gonze and Lee's formulas."}, "notes": ["Our DFT code calculated the response to a field and the vibrations at Γ by perturbation theory in r²SCAN+D3, for the relaxed crystal."], "structure": {"cell": {"a": 2.681, "c": 4.354}, "sites": [["Be", "2b", "1/3", "2/3", 0], ["O", "2b", "1/3", "2/3", 0.3776]], "relaxed_in": "r²SCAN+D3", "starting_structure": "a measured one from the Crystallography Open Database"}, "values": {"electronic_permittivity": 2.95, "static_permittivity": 6.8, "refractive_index": 1.716, "birefringence": 0.016, "lowest_optical_vibration_at_Γ_in_cm⁻¹": 341, "highest_vibration_at_Γ_without_the_longitudinal_shift_in_cm⁻¹": 905, "highest_vibration_at_Γ_with_the_longitudinal_shift_in_cm⁻¹": 1123}, "notes_on_the_results": {"notes": ["Electronic permittivity ε∞, with the ions held: 2.93 in the plane of a and b and 2.98 along c, with a mean of 2.95. Well below the gap and above the vibrations, the mean gives a refractive index of 1.716, and the birefringence is 0.016, with the higher index for a field along c.", "Born charges in e, as means over directions: Be +1.82, O −1.82. For a shift and a field along c they are +1.86 and −1.86.", "Static permittivity, with the ions free and the cell held: 6.58 in the plane of a and b and 7.33 along c, with a mean of 6.83. Of the 3.89 that the ions add to the mean, 2.44 comes from the vibration at 749 cm⁻¹ (kinetic energy 64% Be and 36% O) and 1.45 from that at 709 cm⁻¹ (64% Be and 36% O). The polar vibrations' mean frequency, weighted by what each adds and taken over inverse squares, is 733 cm⁻¹.", "Optical vibrations at Γ, without the longitudinal shift, in cm⁻¹: 341 (×2), 709*, 709 (×2), 733, 749* (×2), 905. Those marked * are infrared-active. The lowest one's kinetic energy is 67% O and 33% Be, and the highest one's 95% Be. With the field that a long polar wave brings, the highest frequency in any direction is 1123 cm⁻¹, and that vibration's kinetic energy is 64% Be and 36% O."]}, "run_times": {"this_calculation": ["Our DFT code, r²SCAN+D3 DFPT Γ-point phonons, permittivity and Born charges with their ground state (4 atoms, 486 k-points): 18 s on 4 vCPUs (Intel Xeon)."]}}